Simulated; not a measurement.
{"formula": "NaTi2(PO4)3", "space_group": "R-3c", "property": "refractive index and optical absorption", "method": {"name": "r²SCAN by independent particles, moved to HSE06's gap, without excitons, local fields, phonons or spin–orbit coupling", "program": "dft", "known_error": "In our tests on 54 crystals with direct gaps over 1.2 eV, it missed the refractive index measured below the gap by 3% on average, while Abbe numbers were about a quarter too high, and absorption near the edge was often only half the measured."}, "notes": ["The onsets share the error of HSE06's gap. In our tests on 35 oxides of early transition metals to which it gave over 4 eV, HSE06's gap was always wider than the measured one, mostly an edge of absorption, by 1.0 eV on average.", "Coordinates of k are in the reciprocal axes of the conventional cell.", "The remaining notes are on the crystal's structure and ground state.", "The gap in r²SCAN is typically 20 to 30% too narrow, by our tests."], "caution": "The crystal's structure or ground state is in some doubt; see the notes after the results.", "values": {"refractive_index_at_long_wavelengths": 1.81, "electronic_permittivity": 3.26, "refractive_index_at_589_nm": 1.85, "refractive_index_at_589_nm_by_polarisation": {"across c": 1.85, "along c": 1.86}, "birefringence_at_long_wavelengths": 0.006, "birefringence_at_589_nm": 0.005, "abbe_number": 23, "onset_of_direct_absorption_at_1_per_μm_eV": 4.49, "onset_above_band_gap_eV": 0.22, "onset_of_direct_absorption_at_10_per_μm_eV": 4.68, "direct_absorption_at_589_nm_per_μm": 0, "efficiency_of_an_ideal_solar_cell_0.5_μm_thick_by_direct_absorption_percent": 0.0}, "structure": {"cell": {"a": 8.541, "c": 21.722}, "sites": [["Na", "6b", 0, 0, 0], ["Ti", "12c", 0, 0, 0.1441], ["P", "18e", 0.2877, 0, 0.25], ["O", "36f", 0.0187, 0.1952, 0.1923], ["O", "36f", 0.0269, 0.1914, 0.913]], "relaxed_in": "r²SCAN", "starting_structure": "a calculated one from the Materials Project"}, "ground_state": {"method": "r²SCAN", "program": "dft", "energy_above_hull_meV_per_atom": 0, "magnetic_order": "none"}, "notes_on_the_results": {"notes": ["Every transition is moved up by 1.31 eV, which makes the least direct gap 4.32 eV, as in HSE06. The band gap in HSE06 is 4.27 eV, and without phonons nothing is absorbed between the two.", "The transition across r²SCAN's least direct gap, at a point near k = (0, 0, 0.4), is forbidden or nearly so: its Kane energy 2|p|²/m is under 0.01 eV. The first transition at that point whose mean Kane energy is 1 eV or more lies 0.38 eV higher.", "Some polarisation reaches 1 per μm at 4.46 eV, and at 4.59 eV all of them do, a spread of 0.13 eV. By axis, it is first reached at 4.46 eV across c and 4.59 eV along c.", "Up to 11 eV, the mean ε₂, smoothed, has peaks of 5.4 at 5.4 eV, 1.9 at 8.5 eV and 1.6 at 10.2 eV.", "The remaining notes are on the crystal's structure and ground state.", "Learned potentials relaxed some other structures of this formula and put them higher, and DFT didn't calculate them, so one may still be lower."]}, "run_times": {"this_property": ["HSE06 single point with band energies (36 atoms, 3×3×3 k-mesh, bands at 5 k-points): 43 s on 16 vCPUs (AMD EPYC).", "r²SCAN single point with independent-particle optics, 2 runs (36 atoms, 50 k-points): 29 s (1 k-point for the optics, 75 empty bands) and 11 min (121 empty bands) on 4 vCPUs (AMD EPYC).", "Together these used 57 vCPU-minutes."]}}